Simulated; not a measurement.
{"subject": "A step of wet etching: the Si–F bond of Si(OH)₃–F, attacked in water by water, with 3 further water molecules", "context": "The molecule can be a dissolved product of etching. The etchant is met in rinses and every aqueous bath. Clusters and etchants are crossed systematically, so this needn't be a workable etch, and one step's rate isn't a film's etch rate.", "cluster_smiles": "O[Si:1](O)(O)[F:2]", "etchant_smiles": "[OH2:3]", "numbered_atoms": "1 is the centre, 2 leaves it, and 3 or an atom like it attacks. Protons on N, O, S and halogens are free to move, so the names are of the starting forms.", "total_charge": 0, "method": {"search": "A learned potential (OrbMol-v2), with a correction for the solvent that we fitted to DFT, searched at random for the complexes, intermediates and saddles, with protons passing directly or by way of the other molecules. It kept only paths on which the named etchant breaks the named bond, though a water may bind the centre too, and which leave the cluster's other bonds whole. So an attack by another of the molecules, on another bond or on a capping group may be faster. Most of that search ran on a quicker network that we taught to copy the potential, which then refined the lowest. All structures are closed shells, so no path by way of radicals, or of the solid's own electrons and holes, was searched.", "structures_and_vibrations": "B3LYP-D4 in PySCF, in a C-PCM continuum of water with SMD's radii (but at least 2 Å for metals), then converged the lowest candidates, followed each saddle downhill to both its ends by relaxations in short steps, and gave the vibrations, by differences of its forces. Its basis is def2-SVP on H to F, and def2-TZVP on heavier atoms without the main groups' f functions, with diffuse functions on N, chalcogens and halogens. Every structure, vibration and energy here is from DFT or beyond. ", "energies": "Final energies are single points by PySCF, in the def2-TZVPD basis with density fitting, in SMD's continuum of water at 25 °C, with SMD18's radii for Br and I and at least 2 Å for each metal. Elements past Kr have def2's scalar-relativistic core potentials, and there is no other relativity, no spin–orbit coupling and no counterpoise correction. The second continuum is C-PCM, with 1.2 times the van der Waals radii (1.32 Å for H, and at least 2.4 Å for metals) and no surface tensions. The values in a vacuum are on the same structures. There most ions with two or more negative charges don't bind their last electrons, which only the basis holds in. CCSD(T) is a composite estimate of its basis limit in a vacuum, with ωB97M-V's solvation energy added: Hartree–Fock in quadruple zeta, MP2's correlation extrapolated from triple and quadruple zeta (both by PySCF), and Psi4's DLPNO-CCSD(T) less its local MP2 in triple zeta, with its normal cut-offs, but for a tight one on pairs and looser ones on triples. The bases are jun-cc-pV(n+d)Z for H, B to F and Al to Cl, cc-pwCVnZ for the d block, and aug-cc-pwCVnZ less its highest diffuse shell for the heavier p block, with core potentials from Cu on. The d block's outer cores and the heavier p block's d shells are correlated, and other cores are frozen. On 14 small reactions of ours, the local approximation was 0.014 eV (0.6% of their mean size) from canonical CCSD(T) on average, and at most 0.04 eV (3%), and bound every complex a little too weakly.", "charges_and_bond_orders": "Charges, Wiberg's bond orders (both in intrinsic atomic orbitals) and frontier levels are ωB97M-V's in SMD. Atoms are numbered by their lines in that point's own structure, and angles are in degrees.", "free_energies": "A free energy adds to each method's energy the zero-point and thermal terms of a rigid rotor and harmonic oscillator, with Grimme's free-rotor entropy for soft modes, at 1 mol/L. Each state is the lowest arrangement that was found for it, with no symmetry number or entropy of conformers, so values are for one bond. Changes of conformer and of hydrogen bonds, the moves of protons away from an intermediate's centre or within the reactants' and products' complexes, and a metal's uptake of water are all taken to be fast.", "barriers_and_rates": "The barrier is the largest rise in free energy along the path, from the separate reactants, their complex, or any intermediate that is reached before that rise's top. B3LYP-D4, with estimated thermal terms, judges which minima off the path are so reached. But where such a minimum seemed deep enough to raise the barrier, and its way in lay within about 30 kJ/mol of that top, ωB97M-V at 25 °C settles it for all methods. Every method's barrier is along the path that is lowest by ωB97M-V, which needn't be its own lowest. Rates are Eyring's, with no tunnelling or recrossing. The continuum is that of pure water at 25 °C at every temperature, which is a rough stand-in for a hot or concentrated bath, and its own entropy is counted in the energy. Bringing molecules together costs a gas's entropy here, so a barrier from the separate reactants probably grows too fast with temperature, by roughly 15 kJ/mol in 100 K, and these rates give no reliable activation energy."}, "known_errors": "These calculations missed their check against measurements, in every method. On 31 measured rates of molecules in water, ωB97M-V's barriers are 13 kJ/mol (17%) off on average, which is over a hundredfold in rate. It orders 49 of 53 clearly different pairs of molecules' rates rightly, but its differences are about as far off as the measured ones are large. Against 19 etch rates of Si, Ge and their compounds, each taken as one site's barrier, it's 27 kJ/mol (30%) off, and orders only 16 of 21 clear pairs rightly, so it doesn't predict selectivities. Its 22 activation energies are 30 kJ/mol (51%) too low on average. No molecule tested an oxidation, fluoride's attack on Si, or any bond of Si or Ge but Si–O, and nothing tested HfO₂, ZrO₂, a low-k film or any III–V compound but AlN. In our own tests, three new searches in place of the one, with an earlier and less thorough way of following them up, moved 102 barriers by 4 kJ/mol (6%) on average, 13 of them by over 10, and by at most 26. Converging and vibrating the structures again in a triple-zeta basis on every atom moved 21 smaller cases' barriers by 1.2 kJ/mol (1.4%) on average, and by at most 4. The forces leave out the grid's response. Adding it, on a finer grid, moved 34 structures' free energies by 0.3 kJ/mol on average (0.4% of a typical barrier), and by at most 3.", "separate_reactants": {"about": "The zero of every level is the cluster alone at 1 mol/L, and the etchant together with its waters at 13.8 mol/L, which is pure water's 55.3 shared among such clusters, each in the continuum.", "cluster": {"centre": "Si2", "centre's_charge": 2.03, "centre's_neighbours": [{"atoms": "Si2–F5", "group": "F, which leaves", "length_ang": 1.612, "bond_order": 0.62, "charge": -0.59, "hydrogen_bonds_accepted": 0}, {"atoms": "Si2–O1", "group": "OH", "length_ang": 1.621, "bond_order": 0.77, "charge": -0.91, "hydrogen_bonds_accepted": 0, "angle_from_the_leaving_atom": 109}, {"atoms": "Si2–O3", "group": "OH", "length_ang": 1.624, "bond_order": 0.77, "charge": -0.92, "hydrogen_bonds_accepted": 0, "angle_from_the_leaving_atom": 107}, {"atoms": "Si2–O4", "group": "OH", "length_ang": 1.617, "bond_order": 0.77, "charge": -0.91, "hydrogen_bonds_accepted": 0, "angle_from_the_leaving_atom": 111}], "highest_filled_eV": -11.903, "lowest_empty_eV": 0.567}, "etchant_with_its_waters": {"molecules": "4 H₂O", "highest_filled_eV": -11.552}}, "mechanism": "associative: the centre takes a new group, and the bond breaks afterwards", "lowest_path_found": [{"point": "the reactants' complex", "molecules": "SiH₃O₃F + 4 H₂O", "free_energy_at_25_C_kJ_per_mol": {"ωB97M-V": 8.8, "PBE0-D3(BJ)": 1.9, "r²SCAN-D4": 1.6, "LC-ωPBE-D3(BJ)": 8.8, "CCSD(T)": 10.7, "ωB97M-V in C-PCM": 7.1}, "energy_without_thermal_terms_by_ωB97M-V_kJ_per_mol": -42.4, "centre": "Si2", "centre's_charge": 2.0, "centre's_neighbours": [{"atoms": "Si2–F5", "group": "F, which leaves", "length_ang": 1.61, "bond_order": 0.62, "charge": -0.59, "hydrogen_bonds_accepted": 0}, {"atoms": "Si2–O1", "group": "OH", "length_ang": 1.643, "bond_order": 0.72, "charge": -0.89, "hydrogen_bonds_accepted": 1, "angle_from_the_leaving_atom": 108}, {"atoms": "Si2–O3", "group": "OH", "length_ang": 1.611, "bond_order": 0.8, "charge": -0.95, "hydrogen_bonds_accepted": 0, "angle_from_the_leaving_atom": 106}, {"atoms": "Si2–O4", "group": "OH", "length_ang": 1.613, "bond_order": 0.81, "charge": -0.94, "hydrogen_bonds_accepted": 0, "angle_from_the_leaving_atom": 105}]}, {"point": "saddle 1", "what": "Between the two ends of its descents, Si2–O9 forms, H18 moves from O8 to O7 and H20 moves from O9 to O8.", "unstable_mode_per_cm": "428i", "that_mode_mostly_changes": ["O8–H18", "O7–H18"], "free_energy_at_25_C_kJ_per_mol": {"ωB97M-V": 60.7, "PBE0-D3(BJ)": 53.4, "r²SCAN-D4": 45.3, "LC-ωPBE-D3(BJ)": 55.5, "CCSD(T)": 70.9, "ωB97M-V in C-PCM": 71.1}, "energy_without_thermal_terms_by_ωB97M-V_kJ_per_mol": 7.4, "centre": "Si2", "centre's_charge": 1.92, "centre's_neighbours": [{"atoms": "Si2–F5", "group": "F, which leaves", "length_ang": 1.72, "bond_order": 0.48, "charge": -0.67, "hydrogen_bonds_accepted": 0}, {"atoms": "Si2–O1", "group": "OH", "length_ang": 1.698, "bond_order": 0.65, "charge": -0.88, "hydrogen_bonds_accepted": 1, "angle_from_the_leaving_atom": 89}, {"atoms": "Si2–O3", "group": "OH", "length_ang": 1.679, "bond_order": 0.69, "charge": -0.93, "hydrogen_bonds_accepted": 0, "angle_from_the_leaving_atom": 88}, {"atoms": "Si2–O4", "group": "OH", "length_ang": 1.683, "bond_order": 0.69, "charge": -0.93, "hydrogen_bonds_accepted": 0, "angle_from_the_leaving_atom": 89}, {"atoms": "Si2–O9", "group": "OH", "length_ang": 1.784, "bond_order": 0.53, "charge": -0.89, "hydrogen_bonds_accepted": 1, "angle_from_the_leaving_atom": 178}], "other_changing_bonds": [{"atoms": "O7–H18", "length_ang": 1.163, "bond_order": 0.46}, {"atoms": "O8–H18", "length_ang": 1.256, "bond_order": 0.38}, {"atoms": "O8–H20", "length_ang": 1.029, "bond_order": 0.65}, {"atoms": "O9–H20", "length_ang": 1.529, "bond_order": 0.19}]}, {"point": "intermediate 1", "what": "an adduct", "molecules": "SiH₄O₄F⁻ + H₃O⁺ + 2 H₂O", "free_energy_at_25_C_kJ_per_mol": {"ωB97M-V": 47.2, "PBE0-D3(BJ)": 41.6, "r²SCAN-D4": 34.3, "LC-ωPBE-D3(BJ)": 44.7, "CCSD(T)": 55.9, "ωB97M-V in C-PCM": 51.2}, "energy_without_thermal_terms_by_ωB97M-V_kJ_per_mol": -15.7, "centre": "Si2", "centre's_charge": 1.92, "centre's_neighbours": [{"atoms": "Si2–F5", "group": "F, which leaves", "length_ang": 1.74, "bond_order": 0.48, "charge": -0.66, "hydrogen_bonds_accepted": 0}, {"atoms": "Si2–O1", "group": "OH", "length_ang": 1.69, "bond_order": 0.66, "charge": -0.89, "hydrogen_bonds_accepted": 1, "angle_from_the_leaving_atom": 90}, {"atoms": "Si2–O3", "group": "OH", "length_ang": 1.675, "bond_order": 0.71, "charge": -0.93, "hydrogen_bonds_accepted": 0, "angle_from_the_leaving_atom": 91}, {"atoms": "Si2–O4", "group": "OH", "length_ang": 1.686, "bond_order": 0.67, "charge": -0.89, "hydrogen_bonds_accepted": 1, "angle_from_the_leaving_atom": 90}, {"atoms": "Si2–O6", "group": "OH", "length_ang": 1.777, "bond_order": 0.51, "charge": -0.84, "hydrogen_bonds_accepted": 1, "angle_from_the_leaving_atom": 178}]}, {"point": "saddle 2", "what": "Between the two ends of its descents, Si2–F5 breaks.", "unstable_mode_per_cm": "194i", "that_mode_mostly_changes": ["Si2–F5"], "free_energy_at_25_C_kJ_per_mol": {"ωB97M-V": 76.1, "PBE0-D3(BJ)": 74.8, "r²SCAN-D4": 66.4, "LC-ωPBE-D3(BJ)": 76.8, "CCSD(T)": 88.1, "ωB97M-V in C-PCM": 84.7}, "energy_without_thermal_terms_by_ωB97M-V_kJ_per_mol": 16.9, "centre": "Si2", "centre's_charge": 1.92, "centre's_neighbours": [{"atoms": "Si2–F5", "group": "F, which leaves", "length_ang": 2.201, "bond_order": 0.21, "charge": -0.65, "hydrogen_bonds_accepted": 1}, {"atoms": "Si2–O1", "group": "OH", "length_ang": 1.674, "bond_order": 0.68, "charge": -0.94, "hydrogen_bonds_accepted": 0, "angle_from_the_leaving_atom": 178}, {"atoms": "Si2–O3", "group": "OH", "length_ang": 1.663, "bond_order": 0.7, "charge": -0.9, "hydrogen_bonds_accepted": 1, "angle_from_the_leaving_atom": 81}, {"atoms": "Si2–O4", "group": "OH", "length_ang": 1.664, "bond_order": 0.69, "charge": -0.88, "hydrogen_bonds_accepted": 1, "angle_from_the_leaving_atom": 81}, {"atoms": "Si2–O9", "group": "OH", "length_ang": 1.649, "bond_order": 0.74, "charge": -0.92, "hydrogen_bonds_accepted": 0, "angle_from_the_leaving_atom": 80}]}, {"point": "the products' complex", "molecules": "SiH₄O₄ + HF + 3 H₂O", "free_energy_at_25_C_kJ_per_mol": {"ωB97M-V": 28.6, "PBE0-D3(BJ)": 19.1, "r²SCAN-D4": 18.5, "LC-ωPBE-D3(BJ)": 24.1, "CCSD(T)": 35.7, "ωB97M-V in C-PCM": 30.6}, "energy_without_thermal_terms_by_ωB97M-V_kJ_per_mol": -15.8, "centre": "Si2", "centre's_charge": 1.95, "centre's_neighbours": [{"atoms": "Si2–F5", "group": "FH, which leaves", "length_ang": 3.693, "bond_order": 0, "charge": -0.6, "hydrogen_bonds_accepted": 1}, {"atoms": "Si2–O1", "group": "OH", "length_ang": 1.624, "bond_order": 0.77, "charge": -0.94, "hydrogen_bonds_accepted": 0}, {"atoms": "Si2–O3", "group": "OH", "length_ang": 1.625, "bond_order": 0.78, "charge": -0.94, "hydrogen_bonds_accepted": 0}, {"atoms": "Si2–O4", "group": "OH", "length_ang": 1.637, "bond_order": 0.75, "charge": -0.92, "hydrogen_bonds_accepted": 0}, {"atoms": "Si2–O8", "group": "OH", "length_ang": 1.655, "bond_order": 0.7, "charge": -0.89, "hydrogen_bonds_accepted": 1}]}], "barrier": {"at_25_C_kJ_per_mol": {"ωB97M-V": 76.1, "PBE0-D3(BJ)": 74.8, "r²SCAN-D4": 66.4, "LC-ωPBE-D3(BJ)": 76.8, "CCSD(T)": 88.1, "ωB97M-V in C-PCM": 84.7}, "range_over_the_methods_kJ_per_mol": 21.7, "that_range_as_percent_of_ωB97M-V's_barrier": 29, "by_ωB97M-V_it_runs": "from the separate reactants to saddle 2", "its_parts_by_ωB97M-V_kJ_per_mol": {"energy_in_a_vacuum": 13.1, "the_continuum": 3.8, "zero_point_energy": 11.1, "thermal_enthalpy": -5.2, "minus_T_times_entropy": 53.3}, "the_same_rise_by_the_structures'_B3LYP-D4_kJ_per_mol": 71.4}, "rates": [{"celsius": 25, "barrier_by_ωB97M-V_kJ_per_mol": 76.1, "log10_of_the_rate_per_second_in_pure_water": {"ωB97M-V": -0.5, "PBE0-D3(BJ)": -0.3, "r²SCAN-D4": 1.2, "LC-ωPBE-D3(BJ)": -0.7, "CCSD(T)": -2.6, "ωB97M-V in C-PCM": -2.0}}, {"celsius": 80, "barrier_by_ωB97M-V_kJ_per_mol": 86.2, "log10_of_the_rate_per_second_in_pure_water": {"ωB97M-V": 0.1, "PBE0-D3(BJ)": 0.3, "r²SCAN-D4": 1.5, "LC-ωPBE-D3(BJ)": 0.0, "CCSD(T)": -1.7, "ωB97M-V in C-PCM": -1.1}}, {"celsius": 160, "barrier_by_ωB97M-V_kJ_per_mol": 101.0, "log10_of_the_rate_per_second_in_pure_water": {"ωB97M-V": 0.8, "PBE0-D3(BJ)": 0.9, "r²SCAN-D4": 1.9, "LC-ωPBE-D3(BJ)": 0.7, "CCSD(T)": -0.7, "ωB97M-V in C-PCM": -0.3}}], "another_path": {"mechanism": "associative: the centre takes a new group, and the bond breaks afterwards", "points": ["the reactants' complex", {"point": "saddle 3", "what": "Between the two ends of its descents, Si2–O8 forms.", "unstable_mode_per_cm": "65i", "that_mode_mostly_changes": ["Si2–O8"], "free_energy_at_25_C_kJ_per_mol": {"ωB97M-V": 39.3, "PBE0-D3(BJ)": 42.9, "r²SCAN-D4": 37.4, "LC-ωPBE-D3(BJ)": 45.0, "CCSD(T)": 44.0, "ωB97M-V in C-PCM": 39.9}, "energy_without_thermal_terms_by_ωB97M-V_kJ_per_mol": -14.9, "centre": "Si2", "centre's_charge": 1.97, "centre's_neighbours": [{"atoms": "Si2–F5", "group": "F, which leaves", "length_ang": 1.646, "bond_order": 0.57, "charge": -0.62, "hydrogen_bonds_accepted": 0}, {"atoms": "Si2–O1", "group": "OH", "length_ang": 1.655, "bond_order": 0.7, "charge": -0.89, "hydrogen_bonds_accepted": 1, "angle_from_the_leaving_atom": 100}, {"atoms": "Si2–O3", "group": "OH", "length_ang": 1.615, "bond_order": 0.8, "charge": -0.93, "hydrogen_bonds_accepted": 0, "angle_from_the_leaving_atom": 99}, {"atoms": "Si2–O4", "group": "OH", "length_ang": 1.644, "bond_order": 0.74, "charge": -0.92, "hydrogen_bonds_accepted": 0, "angle_from_the_leaving_atom": 100}, {"atoms": "Si2–O8", "group": "OH₂", "length_ang": 2.4, "bond_order": 0.17, "charge": -0.76, "hydrogen_bonds_accepted": 0, "angle_from_the_leaving_atom": 176}]}, {"point": "intermediate 2", "what": "an adduct", "molecules": "SiH₅O₄F + 3 H₂O", "free_energy_at_25_C_kJ_per_mol": {"ωB97M-V": 25.2, "PBE0-D3(BJ)": 26.5, "r²SCAN-D4": 21.6, "LC-ωPBE-D3(BJ)": 24.9, "CCSD(T)": 30.2, "ωB97M-V in C-PCM": 28.5}, "energy_without_thermal_terms_by_ωB97M-V_kJ_per_mol": -28.6, "centre": "Si2", "centre's_charge": 1.93, "centre's_neighbours": [{"atoms": "Si2–F5", "group": "F, which leaves", "length_ang": 1.712, "bond_order": 0.51, "charge": -0.65, "hydrogen_bonds_accepted": 0}, {"atoms": "Si2–O1", "group": "OH", "length_ang": 1.664, "bond_order": 0.71, "charge": -0.92, "hydrogen_bonds_accepted": 0, "angle_from_the_leaving_atom": 93}, {"atoms": "Si2–O3", "group": "OH", "length_ang": 1.665, "bond_order": 0.71, "charge": -0.92, "hydrogen_bonds_accepted": 0, "angle_from_the_leaving_atom": 93}, {"atoms": "Si2–O4", "group": "OH", "length_ang": 1.68, "bond_order": 0.67, "charge": -0.89, "hydrogen_bonds_accepted": 1, "angle_from_the_leaving_atom": 93}, {"atoms": "Si2–O6", "group": "OH₂", "length_ang": 1.857, "bond_order": 0.41, "charge": -0.72, "hydrogen_bonds_accepted": 0, "angle_from_the_leaving_atom": 179}]}, {"point": "saddle 4", "what": "Between the two ends of its descents, Si2–F5 breaks, H14 moves from O8 to F5, H15 moves from O7 to O8 and H18 moves from O6 to O7.", "unstable_mode_per_cm": "186i", "that_mode_mostly_changes": ["Si2–F5", "F5–H14"], "free_energy_at_25_C_kJ_per_mol": {"ωB97M-V": 78.0, "PBE0-D3(BJ)": 76.4, "r²SCAN-D4": 68.0, "LC-ωPBE-D3(BJ)": 77.6, "CCSD(T)": 90.0, "ωB97M-V in C-PCM": 87.0}, "energy_without_thermal_terms_by_ωB97M-V_kJ_per_mol": 24.6, "centre": "Si2", "centre's_charge": 1.91, "centre's_neighbours": [{"atoms": "Si2–F5", "group": "F, which leaves", "length_ang": 2.113, "bond_order": 0.25, "charge": -0.62, "hydrogen_bonds_accepted": 1}, {"atoms": "Si2–O1", "group": "OH", "length_ang": 1.694, "bond_order": 0.63, "charge": -0.92, "hydrogen_bonds_accepted": 1, "angle_from_the_leaving_atom": 179}, {"atoms": "Si2–O3", "group": "OH", "length_ang": 1.656, "bond_order": 0.73, "charge": -0.92, "hydrogen_bonds_accepted": 0, "angle_from_the_leaving_atom": 83}, {"atoms": "Si2–O4", "group": "OH", "length_ang": 1.655, "bond_order": 0.73, "charge": -0.92, "hydrogen_bonds_accepted": 0, "angle_from_the_leaving_atom": 82}, {"atoms": "Si2–O6", "group": "OH", "length_ang": 1.663, "bond_order": 0.69, "charge": -0.89, "hydrogen_bonds_accepted": 1, "angle_from_the_leaving_atom": 83}], "other_changing_bonds": [{"atoms": "F5–H14", "length_ang": 1.309, "bond_order": 0.27}, {"atoms": "O7–H15", "length_ang": 1.492, "bond_order": 0.21}, {"atoms": "O8–H14", "length_ang": 1.082, "bond_order": 0.56}, {"atoms": "O8–H15", "length_ang": 1.042, "bond_order": 0.62}]}, "the products' complex"], "barrier_at_25_C_kJ_per_mol": {"ωB97M-V": 78.0, "PBE0-D3(BJ)": 76.4, "r²SCAN-D4": 68.0, "LC-ωPBE-D3(BJ)": 77.6, "CCSD(T)": 90.0, "ωB97M-V in C-PCM": 87.0}}, "net_reaction": {"about": "That bond's reaction with the neutral reagent, between separate molecules in the continuum with no explicit water, each at 1 mol/L but for water, which is pure. Against eight measured equilibria, ωB97M-V's net reactions are 28 kJ/mol (109%) too favourable for the four in which HF replaces a borate's OH, and 6 (47%) off on average for the rest. Against the NBS tables (Wagman et al., J. Phys. Chem. Ref. Data 11, Suppl. 2, 1982), ωB97M-V in SMD hydrates a lone HF 14 kJ/mol (43%) too weakly, and a water 4 kJ/mol (16%) too strongly, which by itself makes the side with HF too high.", "smiles": "O + O[Si](O)(O)F >> F + O[Si](O)(O)O", "free_energy_at_25_C_kJ_per_mol": {"ωB97M-V": 34.2, "PBE0-D3(BJ)": 32.8, "r²SCAN-D4": 36.2, "LC-ωPBE-D3(BJ)": 33.0, "CCSD(T)": 35.1, "ωB97M-V in C-PCM": 31.8}, "energy_without_thermal_terms_by_ωB97M-V_kJ_per_mol": 40.0}, "starts_in_the_search": 8996, "series": ["Si–F, with OH or F on the centre, in which what changes is the number of F groups on the centre", "Si–F, with OH or OSiH₃ on the centre, in which what changes is the number of OSiH₃ groups on the centre", "Si(OH)₃–F with each etchant"], "structures_ang": {"the separate cluster": ["O -1.087 -1.129 0.441", "Si -0.142 0.113 -0.001", "O 1.451 -0.195 -0.054", "O -0.678 0.520 -1.471", "F -0.366 1.325 1.038", "H -0.945 -1.585 1.284", "H 1.980 -0.239 0.757", "H -0.212 1.190 -1.994"], "the reactants' complex": ["O -1.900 -1.257 0.378", "Si -0.452 -2.025 0.495", "O 0.238 -1.990 -0.960", "O 0.444 -1.504 1.731", "F -0.750 -3.575 0.814", "O 1.893 -0.036 -1.583", "O -2.091 1.095 -1.113", "O 0.844 1.087 2.034", "O 0.394 1.974 -0.511", "H -2.452 -1.164 1.171", "H 0.890 -1.263 -1.196", "H 0.614 -0.521 1.854", "H 1.436 0.766 -1.223", "H 2.727 -0.095 -1.093", "H -2.090 0.234 -0.638", "H -2.188 0.864 -2.050", "H 1.763 1.285 2.270", "H 0.712 1.489 1.138", "H 0.501 2.908 -0.747", "H -0.534 1.725 -0.771"], "saddle 1": ["O 1.643 0.571 0.559", "Si 1.353 -1.044 0.997", "O 1.101 -2.236 -0.159", "O 1.424 -1.453 2.628", "F 3.040 -1.359 0.886", "O 0.147 2.456 -0.588", "O -1.521 1.284 -2.133", "O -1.950 -0.798 -0.979", "O -0.398 -0.704 1.050", "H 2.583 0.777 0.454", "H 0.174 -2.392 -0.387", "H 0.560 -1.438 3.061", "H -0.309 2.944 0.114", "H 0.682 1.752 -0.124", "H -0.847 1.782 -1.533", "H -1.077 1.107 -2.980", "H -2.869 -0.842 -0.670", "H -1.752 0.273 -1.604", "H -0.634 0.090 1.551", "H -1.352 -0.768 -0.143"], "intermediate 1": ["O -0.800 -1.515 0.483", "Si -0.328 -0.262 1.513", "O 0.355 -0.635 2.997", "O -0.532 1.326 0.986", "F -1.916 -0.234 2.225", "O 1.295 -0.230 0.791", "O -0.150 -1.652 -2.167", "O 1.576 0.209 -1.604", "O 0.333 2.475 -1.335", "H -1.710 -1.812 0.635", "H -0.297 -0.762 3.700", "H -1.400 1.689 1.217", "H 1.867 -0.957 1.078", "H 0.931 -0.469 -1.995", "H -0.463 -1.654 -1.225", "H 1.126 1.114 -1.680", "H 1.504 0.001 -0.528", "H -0.919 -1.388 -2.695", "H -0.041 2.134 -0.483", "H -0.432 2.623 -1.912"], "saddle 2": ["O -0.197 3.000 -0.188", "Si -0.480 1.425 -0.678", "O 1.044 1.007 -1.196", "O -0.977 0.842 0.799", "F -0.856 -0.665 -1.256", "O 0.337 -2.220 0.144", "O -1.083 -1.520 2.187", "O 2.452 -0.746 0.549", "O -1.623 1.665 -1.843", "H 0.154 3.605 -0.856", "H 1.045 0.230 -1.777", "H -0.998 1.533 1.480", "H -0.189 -2.121 1.008", "H -1.976 -1.898 2.216", "H -1.177 -0.646 1.735", "H 3.281 -1.026 0.131", "H 1.223 -1.751 0.312", "H 2.136 0.015 0.013", "H -1.924 0.842 -2.258", "H -0.192 -1.571 -0.523"], "the products' complex": ["O -0.477 1.709 -0.306", "Si 1.093 1.481 0.041", "O 1.389 0.886 1.525", "O 1.877 2.917 0.032", "F 0.880 -1.681 1.939", "O -2.449 0.147 0.739", "O 0.189 -1.708 -1.963", "O 1.664 0.482 -1.148", "O -0.902 -2.081 0.441", "H -1.186 1.140 0.082", "H 1.223 -0.072 1.706", "H 1.789 3.492 -0.742", "H -2.686 0.366 1.655", "H -3.283 0.178 0.244", "H -0.446 -1.435 -2.644", "H 0.724 -0.904 -1.770", "H 0.059 -1.883 1.253", "H 2.611 0.273 -1.156", "H -0.538 -1.979 -0.487", "H -1.533 -1.327 0.558"], "saddle 3": ["O -1.538 -0.669 0.887", "Si -0.381 -1.791 0.508", "O 0.312 -1.654 -0.945", "O 0.509 -2.362 1.767", "F -1.340 -3.097 0.221", "O 1.898 0.244 -1.986", "O -1.993 1.574 -0.715", "O 1.032 0.065 1.073", "O 0.620 2.225 -0.578", "H -2.426 -1.036 1.022", "H 0.938 -0.933 -1.221", "H 0.279 -3.258 2.058", "H 1.549 1.067 -1.573", "H 2.824 0.194 -1.704", "H -2.620 2.151 -0.252", "H -1.885 0.791 -0.129", "H 0.883 0.290 2.003", "H 0.890 0.905 0.575", "H 0.813 3.145 -0.347", "H -0.366 2.148 -0.664"], "intermediate 2": ["O -1.711 -1.463 -0.527", "Si -1.135 -0.581 0.761", "O -0.641 -1.302 2.178", "O -0.791 1.048 0.540", "F -2.702 -0.247 1.364", "O 0.557 -0.985 0.112", "O 2.603 0.024 1.430", "O 1.071 -0.425 -2.386", "O 0.288 2.094 -1.771", "H -2.677 -1.488 -0.584", "H -1.304 -1.271 2.883", "H -1.503 1.636 0.835", "H 1.332 -0.608 0.630", "H 0.464 -0.857 -3.006", "H 2.406 0.927 1.727", "H 0.779 0.522 -2.343", "H 0.738 -0.819 -0.870", "H 2.795 -0.466 2.245", "H -0.130 1.775 -0.935", "H -0.437 2.484 -2.283"], "saddle 4": ["O -1.268 -1.653 1.334", "Si -0.476 -0.166 1.157", "O -1.779 0.743 0.689", "O 0.076 -0.020 2.710", "F 0.549 1.671 0.949", "O 0.575 -0.647 -0.039", "O 0.635 0.570 -2.455", "O 0.880 2.723 -1.171", "O 0.190 -3.420 -0.131", "H -1.854 -1.748 2.097", "H -1.592 1.686 0.576", "H 0.564 0.800 2.877", "H 0.566 -1.618 -0.204", "H 0.725 2.289 -0.191", "H 0.793 1.911 -1.819", "H 0.149 3.337 -1.359", "H 1.433 0.295 -2.934", "H 0.623 0.031 -1.619", "H -0.512 -3.058 0.457", "H -0.277 -3.727 -0.923"]}, "run_times": ["search by a learned potential (OrbMol-v2) plus a model of solvation, 2 runs (12 to 20 atoms): 287 to 1,227 s each on 16 vCPUs (AMD EPYC).", "convergence of saddles, with the descents to their ends, by B3LYP-D4 in C-PCM water, in PySCF, 4 runs (20 atoms): 382 to 492 s each on 8 vCPUs (AMD EPYC).", "relaxation of the lowest candidates by B3LYP-D4 in C-PCM water, in PySCF, 4 runs (20 atoms): 262 to 295 s each on 8 vCPUs (AMD EPYC).", "vibrations by B3LYP-D4 in C-PCM water, in PySCF, 8 runs (20 atoms): 273 to 439 s each on 16 vCPUs (AMD EPYC).", "search by a learned potential (OrbMol-v2) plus a model of solvation, 4 runs (2 to 9 atoms): 10 to 208 s each on 4 vCPUs (AMD EPYC).", "relaxation of the lowest candidates by B3LYP-D4 in C-PCM water, in PySCF, 5 runs (2 to 12 atoms): 12 to 133 s each on 4 vCPUs (AMD EPYC).", "vibrations by B3LYP-D4 in C-PCM water, in PySCF, 5 runs (2 to 12 atoms): 7 to 235 s each on 4 vCPUs (AMD EPYC, Intel Xeon).", "def2-TZVPD single points in PySCF, in four functionals in SMD water, and in ωB97M-V also in C-PCM and a vacuum, 13 runs (2 to 20 atoms): 11 to 431 s each on 4 vCPUs (AMD EPYC, Intel Xeon)."]}